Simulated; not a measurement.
{"formula": "MoCrB2", "space_group": "I4_1md", "property": "relaxed structure and formation energy", "method": {"name": "r²SCAN", "program": "dft", "known_error": "On magnetic metals in our tests, it missed measured formation enthalpies by 0.08 eV per atom and volumes by 2% on average. Its competing phases and elements may have used any of our builds. Put on one zero, their energies agreed within 0.13 meV per atom in nine of ten, but about one magnetic run in fifty ended in another state."}, "notes": ["A learned potential took the relaxation's first steps, and DFT finished it. No distortion of lower symmetry was looked for, except any that an order of spins or orbitals brings, so the crystal may be unstable against one.", "The hull is built from a list of measured and predicted phases of these elements, in the same method. Most of those were relaxed by a learned potential and then loosely by DFT, which in a few left the potential's cell as it was.", "In our tests the cohesive energies of 22 transition metals missed by 0.4 eV per atom on average, and a compound carries its elements' errors in proportion.", "The states at the Fermi level are averaged over about 0.1 eV.", "A label such as B1 counts that element's sites, in the structure's order.", "The formation energy is relative to bcc Mo, antiferromagnetic bcc Cr and α-rhombohedral B.", "r²SCAN puts the magnetic metals Cr, Fe and Co too low in energy beside many of their compounds, so one that has been made can seem unstable, most of all where that element is among its competing phases. In our tests, the formation energies of CoSb, Co₂P, Zr₂Co, HfCo₂, FeGe, FeSi and Cr₃Si lay about 0.1 to 0.2 eV per atom above measured ones, but those of Pt's alloys with Cr or Fe (CrPt₃, FePt, FePt₃ and Fe₃Pt) lay about as far below.", "r²SCAN can give a metal moments that are too large, or that the real one lacks, and can choose the wrong order."], "structure": {"cell": {"a": 3.037, "c": 16.335}, "sites": [["Mo", "4a", 0, 0, 0], ["Cr", "4a", 0, 0, 0.394], ["B", "4a", 0, 0, 0.5446], ["B", "4a", 0, 0, 0.8565]], "relaxed_in": "r²SCAN", "before_relaxation": {"source": "a calculated one from the Open Quantum Materials Database", "space_group": "I4_1md", "cell": {"a": 3.03, "c": 16.436}, "sites": [["Mo", "4a", 0, 0, 0], ["Cr", "4a", 0, 0, 0.3944], ["B", "4a", 0, 0, 0.5459], ["B", "4a", 0, 0, 0.857]]}}, "values": {"formation_energy_eV_per_atom": -0.445, "energy_above_hull_meV_per_atom": 29, "cohesive_energy_eV_per_atom": 5.82, "band_gap_eV": 0.0, "states_at_fermi_level_per_eV_per_atom": 0.48, "unenhanced_sommerfeld_coefficient_mJ_per_K2_per_mol_of_atoms": 1.14, "density_g_per_cm3": 7.48, "volume_Å3_per_atom": 9.41, "magnetic_order": "antiferromagnetic", "kind_of_order_is_decided_in_this_method": true, "net_moment_μB_per_formula_unit": 0.0, "dimensions_of_bonding": 3, "is_polar": true, "nearest_neighbours_Å": {"B–B": 1.82, "Cr–B": 2.22, "Mo–B": 2.27}, "neighbours": {"Mo": "7 B (4 at 2.27, 2 at 2.31 and 1 at 2.34 Å), 6 Cr (4 at 2.76 and 2 at 2.80 Å) and 4 Mo at 3.04 Å", "Cr": "7 B (2 at 2.22, 4 at 2.23 and 1 at 2.46 Å), 6 Mo (4 at 2.76 and 2 at 2.80 Å) and 4 Cr at 3.04 Å", "B1": "2 B at 1.82 Å (113° apart), 3 Cr (2 at 2.22 and 1 at 2.46 Å) and 4 Mo at 2.27 Å", "B2": "2 B at 1.82 Å (113° apart), 4 Cr at 2.23 Å and 3 Mo (2 at 2.31 and 1 at 2.34 Å)"}, "lowest_mixture_of_other_formulas": [{"formula": "CrB", "space_group": "I4_1/amd", "share_of_atoms": 0.5, "formation_energy_eV_per_atom": -0.424, "structure_is_from": "the Materials Project"}, {"formula": "MoB", "space_group": "I4_1/amd", "share_of_atoms": 0.5, "formation_energy_eV_per_atom": -0.525, "structure_is_from": "the Materials Project"}], "energy_above_that_mixture_meV_per_atom": 29}, "notes_on_the_results": {"notes": ["Another structure of this formula, one from the Materials Project in space group Amm2, lies 5 meV per atom above the crystal, which counts as a tie, and has nearly the same volume."]}, "run_times": {"relaxation_and_ground_state": ["The learned potential PET-OMat, first guess at the structure, which DFT may not use (8 atoms): 12 s on 4 vCPUs (AMD EPYC).", "r²SCAN single point, 14 runs (8 atoms): from 9 s (675 k-points, light settings) to 31 s (1,152 k-points, spin-polarised) on 4 vCPUs, summing to 3.9 min.", "r²SCAN single point, 9 runs (spin-polarised): from 14 s (16 atoms, 392 k-points, light settings) to 91 s (32 atoms, 200 k-points, light settings) on 16 vCPUs, summing to 5.3 min.", "r²SCAN relaxation, 2 runs (8 atoms, 576 k-points, 6 steps): 17 s each on 4 vCPUs.", "r²SCAN relaxation, 4 runs: from 14 s (8 atoms, 576 k-points, spin-polarised, 7 steps) to 26 s (16 atoms, 280 k-points, spin-polarised, 6 steps) on 16 vCPUs (AMD EPYC), summing to 79 s.", "r²SCAN single point with band energies (16 atoms, 576 k-points, bands at 416 k-points, spin-polarised): 49 s on 16 vCPUs (AMD EPYC).", "Together these used 2.3 vCPU-hours."]}}